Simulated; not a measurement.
{"formula": "Ba2DySbO6", "space_group": "Fm-3m", "property": "point defect", "of": {"defect": "Ba vacancy"}, "method": {"name": "r²SCAN supercell at one k-point, searched from several starting structures in PBEsol, corrected for its size, and set against HSE06's band edges", "program": "VASP 6.6.1, with our DFT code for the band edges and the permittivity, and pydefect 0.10.1 for the correction", "known_error": "This sort of defect wasn't checked systematically, but donors' levels deeper than 0.1 eV were 0.4 eV from measured ones on average, and anion vacancies' 0.6 eV, and localised holes were up to 0.8 eV too deep; formation energies were 0.5 eV off for Schottky and Frenkel pairs, nearly all in halides, and a like calculation of neutral oxygen vacancies was 0.8 eV off."}, "notes": ["At a charge of 0 or above, the vacancy's holes can bond the anions around it in many ways. So further starting structures brought those anions together, or moved one towards the empty site. The most promising new structures, if any, were also relaxed in r²SCAN, and count where it finds them clearly lower. A still lower one isn't ruled out.", "The remaining notes are on the crystal's structure and ground state.", "Dy is calculated as trivalent, with its 4f electrons held in the core, so their moment and levels are left out. Its PAW file is pslibrary's, regenerated with an added f projector that was set by agreement with VASP.", "The gap in r²SCAN is usually too narrow, but the 4f levels that are left out, above all Pr's and Tb's, can really lie inside a wide gap, and make the real one narrower still.", "The ground state's values with spin–orbit coupling are our DFT code's without it, plus the changes that VASP finds in r²SCAN, since our DFT code can't add it with our PAW files that hold 4f electrons in the core."], "caution": "Some of these results are doubtful; see the notes after them.", "structure": {"cell": {"a": 8.434}, "sites": [["Ba", "8c", 0.25, 0.25, 0.25], ["Dy", "4a", 0, 0, 0], ["Sb", "4b", 0.5, 0.5, 0.5], ["O", "24e", 0.2639, 0, 0]], "relaxed_in": "r²SCAN", "starting_structure": "a measured one from the Crystallography Open Database"}, "values": {"host_band_gap_eV": 5.64, "stable_charges": [0, -1, -2], "further_charges_may_be_stable": true, "transition_levels": [{"charges": "0/-1", "above_valence_band_eV": null, "below_conduction_band_eV": null}, {"charges": "-1/-2", "above_valence_band_eV": 0.81, "below_conduction_band_eV": 4.83, "kind": "hole localised at the defect"}], "formation_energy_with_fermi_level_at_valence_band_top_eV": {"+2": 4.56, "0": null, "-1": 4.7, "-2": 5.5}, "formation_energy_with_fermi_level_in_mid_gap_eV": -0.13, "growth_for_these_energies": {"favours_the_defect": "most", "chemical_potentials_from_elements_at_0_K_eV": {"Ba": -5.74}, "in_equilibrium_with": ["O₂ gas at 1000 K and 1 bar", "solid Dy₃SbO₇ (structure by analogy)", "solid BaSb₂O₆ from the Materials Project"]}, "opposite_growth": {"chemical_potentials_from_elements_at_0_K_eV": {"Ba": -2.26}, "in_equilibrium_with": ["solid Ba₄DySbO₈ (structure by analogy)", "solid BaDy₂O₄ from the Materials Project", "solid Ba₃Sb₄O from the Materials Project"], "adds_to_formation_energy_eV": 3.48}, "unpaired_electrons": {"-1": 1, "-2": 0}, "capture_of_a_carrier": {"charge_before": -1, "captures": "electron", "zero_phonon_line_eV": 4.83, "relaxation_energy_eV": 0.98, "mean_phonon_energy_meV": 50, "huang_rhys_factor": 19.7, "classical_barrier_to_nonradiative_capture_eV": 3.79, "emission_peak_if_radiative_eV": 3.85, "emission_width_at_300_K_eV": 0.6}}, "ground_state": {"method": "r²SCAN", "program": "our DFT code", "energy_above_hull_meV_per_atom": 0, "magnetic_order_without_4f_moments": "none"}, "notes_on_the_results": {"notes": ["Charges from +2 to −2 were calculated, in a supercell of 60 atoms whose images lie 10.3 Å apart. There, at one mean-value k-point, away from Γ, VASP relaxed 22 defect structures with PBEsol, and then, with r²SCAN, the best at each charge that the defect held. A relaxation stops, often at its first step in the second functional, once it is predicted to gain under 4 meV more in the first or 8 meV in the second, and that gain is counted. One that runs out of steps may have up to 50 meV left. The size correction (after Kumagai and Oba) uses a static permittivity of 22.", "Aligned by the mean electrostatic potential, HSE06's valence-band top lies 0.79 eV below r²SCAN's, and its conduction-band bottom 0.27 eV above r²SCAN's, whose gap is 4.58 eV with the supercell's settings. These values leave out spin–orbit coupling, which hardly changes the ground state's gap. The 4f electrons of Dy are held in the core, so any band edge, level or trapping that they would bring is left out. Unless it is said below, a deep level stays put while those edges move, so its depth changes by that edge's shift.", "The level (0/−1) isn't given: a further hole may well be held like the one before it, but this method can't show how deeply. At the level (−1/−2) the hole is localised on a single O (one with 3 Ba, 1 Dy and 1 Sb neighbours). Its energy is taken from the orbital that it empties, in the distorted cell with that orbital filled, since r²SCAN would spread it out, and moves with the valence-band top from r²SCAN to HSE06.", "At a charge of −2, its 12 nearest O (at first 2.98 Å away) move about 0.15 Å outwards. At a charge of +2, its 12 nearest O (at first 2.98 Å away) move by up to 0.3 Å outwards and 0.5 Å inwards, and 4 atoms have between them formed 2 O–O bonds of 1.54 Å. At a charge of −1 the defect has the localised hole. 66% of its orbital is on one O. The O's bond to Sb, of 1.98 Å, lengthens by 0.05 Å, its bond to Dy, of 2.20 Å, lengthens by 0.11 Å, and its 3 bonds to Ba, of 2.87 to 2.97 Å, lengthen by between 0.05 and 0.24 Å.", "At a charge of 0 it or the atoms near it can rearrange, but the best such structure that was found misses being stable by 0.15 eV where it comes nearest: its 12 nearest O (at first 2.98 Å away) move by up to 0.2 Å outwards and 0.5 Å inwards, and two O have formed a bond of 1.54 Å.", "At a charge of −1 the defect can capture an electron from the conduction-band bottom, which frees 4.83 eV. The atoms then move, by 2.6 amu^½ Å in mass-weighted distance, and give 0.98 eV to phonons, so the emission peaks at 3.85 eV. Of that relaxation, 0.43 eV is the correction for the cell's size, mostly for the ions' polarisation beyond it. The motion and its forces are only those within the cell. By the forces that set off that motion, the phonons' mean energy is 50 meV, and so the Huang–Rhys factor is 20. That makes the band 0.52 eV wide at half its height in the cold, and 0.60 eV at 300 K. The two states' parabolas cross 3.8 eV up, which is the classical barrier to capture without light. Any error in HSE06's gap passes into these energies. Stiff modes rule the phonons' mean energy, so the Huang–Rhys factor is a lower bound. The electron is taken from its band's edge, though by this method it first traps itself in this crystal, by 0.63 eV, which would lower the zero-phonon line by as much. In our tests in GaN, this method's emission peaks were 0.15 to 0.9 eV too low.", "These further numbers aren't settled. By r²SCAN's own states, at +2, 0 and −2, without the trapped one, (+2/0) lies 0.11 eV above the valence-band top, and (0/−2) lies 0.36 eV above the valence-band top.", "With the Fermi level at the conduction-band bottom, Dy on Ba's site and a distant vacancy of Dy together cost 1.6 eV less, so there this vacancy may turn into such a pair. By this method a hole also traps itself in the perfect crystal, by 0.37 eV, so no more than the rest of its depth binds it to the defect. Whether a charge more positive than 0 is stable isn't known, since that turns on an energy that this method can't give.", "These numbers aren't settled, and are only for information. With the Fermi level at the valence-band top, the formation energy came out at 4.63 eV or less at a charge of 0. A bound isn't a run's energy, but that of the next charge with a weakly bound carrier added.", "O₂ is taken as no richer than at 1000 K and 1 bar, and all else is at 0 K. With the Fermi level less than 2.88 eV below the conduction-band bottom its energy is below zero, so it would form until it had pushed the Fermi level back.", "HSE06 often makes so wide a gap too narrow, by a few tenths of an eV or, in the widest, by over 2 eV, so levels may lie further from one edge or both than is given, and one just inside the true gap may be missed. The edges' error also passes into the formation energies of charged states, and of those with a shallow or localised carrier."]}, "run_times": {"this_property": ["Our DFT code, r²SCAN single point (10 atoms, 4×4×4 k-mesh): 7 s on 4 vCPUs (Intel Xeon Platinum 8488C).", "Our DFT code, HSE06 single point with band energies (10 atoms, 4×4×4 k-mesh, bands at 1 k-point): 17 s on 16 vCPUs (Intel Xeon).", "Our DFT code, r²SCAN single point with band energies (10 atoms, 5×5×5 k-mesh, bands at 4 k-points): 6 s on 4 vCPUs (Intel Xeon).", "Our DFT code, r²SCAN DFPT Γ-point phonons, permittivity and Born charges with their ground state (10 atoms, 4×4×4 k-mesh, 4×4×4 k-mesh for the field's response in a reduced basis, 8×8×8 k-mesh for the sum of the electric susceptibility): 5.1 min on 4 vCPUs (Intel Xeon 6975P-C).", "pydefect, finite-size charge corrections, 25 runs: 2 to 3 s each on 4 vCPUs, summing to 63 s.", "Its runs, timed or not, include those on the perfect crystal, and any on an element, but not those behind its hull of competing phases."]}}